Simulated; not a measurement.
{"material": "amorphous SiO₂/largely crystalline HfO₂ with an oxide layer of 75% Zr and 25% Al", "family": "dipole layers between amorphous silica and largely crystalline hafnia", "design": {"dopant": "Zr", "codopant": "Al", "share": 25}, "added_cations_1e14_per_cm2": {"Al": 1.81, "Zr": 5.44}, "method": "Learned potentials made this structure. NEP89 quenched the two films, and PET-MAD relaxed them, and then, with every mass set to 25 u, melted the middle of the stack at 5000 K, held it at 3200 K for 4.5 ps, cooled it to 1400 K in 9 ps and then to 100 K, and relaxed it. r²SCAN at 500 eV (PAW, Γ point, dipole correction) then relaxed it for up to 12 steps, towards 0.12 eV/Å. Atoms tagged 0 stayed where the potentials put them, and those tagged 2 moved as one body. The undoped stacks' and crystalline oxides' values were calculated beforehand in the DFT code, with the same PAW files. A threshold shift is the vacuum step of a blank, which is the same stack with a layer of HfO₂, less this stack's.", "check_against_measurements": "This method missed its check: for six elements, differences between mean shifts were 0.32 V off, where 0.25 was allowed and predicting no change gives 0.44. That supports a large change's direction, and not its size. The other quantities are unchecked. Measured with Al alone, in other stacks: +40 mV for each 10¹⁴/cm² (Suarez-Segovia et al., IEEE Electron Device Letters), and +0.12 V for 0.56 nm of its oxide (Zheng et al., IEEE Transactions on Electron Devices, 2022). No measured shift was compared for Zr.", "limits": "There is no silicon channel, gate metal or fixed charge, and the layer was put at the interface by hand. The potentials have no explicit long-range electrostatics. PET-MAD's energies favour large dipoles more than r²SCAN's do, so it probably exaggerates differences between layers. The slab's free faces can set its gap. The melt's height is fixed by an assumed volume for each oxide, which the added thickness mostly repeats.", "note": "This is one small glass. Its step scatters from glass to glass by 0.6 to 1.2 V, depending on the layer, so only the mean of many is a prediction. A state's shares are as the DFT code divides it among the atoms, and another division would give other shares.", "zero_of_the_shifts": "The blank only adds HfO₂ to HfO₂, which should shift nothing, yet its vacuum step lies 0.26 ± 0.05 V from that of the stack with no layer, for an unknown cause. So the zero of these shifts is unsure by about that much, and those from the blank were mostly more negative than the measured ones. This layer's mean shift is negative from the blank and positive from the stack with no layer, so the calculation doesn't show which way it moves a threshold.", "threshold_shift_of_all_cells_V": {"mean": -0.049, "standard_error": 0.066, "cells": 128, "mean_from_the_stack_with_no_layer": 0.216}, "r2SCAN": {"vacuum_step_hafnia_less_silica_eV": -2.76, "slab_gap_eV": 3.731, "highest_filled_state_shares": {"O": 0.96, "Si": 0.02, "Hf": 0.0, "Zr": 0.01, "Al": 0.01}, "lowest_empty_state_shares": {"O": 0.39, "Si": 0.0, "Hf": 0.6, "Zr": 0.0, "Al": 0.0}, "threshold_shift_V": 0.816, "largest_force_left_eV_per_angstrom": 0.117, "dopants": {"Al": {"effective_coordination_number": 4.73, "oxygen_bond_angstrom": 1.827, "share_of_its_oxygens_on_Si": 0.44, "share_of_its_oxygens_on_Hf": 0.44}, "Zr": {"effective_coordination_number": 4.97, "oxygen_bond_angstrom": 2.07, "share_of_its_oxygens_on_Si": 0.38, "share_of_its_oxygens_on_Hf": 0.65}}, "Si_O_Si_bridges": 41, "oxygens_on_one_Si": 15, "O_O_bonds": 0}, "structure_from_the_learned_potentials": {"cell_angstrom": [10.5, 10.5, 29.0], "elements": "O O O O O Si Si O Si Si Si Si O O O O O O Si O O O Si O Si Si O Si Si O O O O O O Si O O O O Si O O O O Si Si Si O O O Si Si Si O O O O O O O Si O O O Si O O Si Si O O Hf Hf O Hf Hf O Hf O O O O O Hf O O O O Hf O O Hf Hf Hf Hf Hf O Hf O O Hf Hf O O O O O O O O Hf O O Hf O Hf O O O O O Hf O O Hf O O O O O Hf O O O O Hf O Hf O O O Hf O O O O O O O O Zr Al Zr Zr O O O Zr O O O Zr Al Zr O O", "tags": "11100010101011010011110001001100010111001110101101010011110111000111000021212112221112111112212111112221211122222222222121111112212221112112122211111111111111111111111", "positions_angstrom": [[7.656, 0.352, 10.189], [1.716, 7.395, 10.198], [4.862, 4.063, 15.308], [3.056, 2.138, 5.3], [9.836, 2.84, 7.593], [6.588, 8.017, 8.549], [9.411, 6.766, 12.223], [6.633, 6.939, 7.345], [2.949, 8.213, 9.451], [5.746, 5.693, 6.857], [6.006, 3.231, 11.263], [9.728, 3.36, 6.038], [9.859, 9.448, 10.212], [8.468, 5.387, 17.317], [7.892, 8.933, 8.395], [2.122, 2.536, 11.807], [4.562, 0.267, 6.467], [6.863, 2.815, 7.533], [6.514, 6.308, 11.34], [1.227, 4.592, 10.7], [7.146, 2.2, 11.8], [6.448, 7.208, 9.975], [1.737, 2.535, 6.134], [1.404, 1.349, 7.21], [3.181, 6.99, 6.713], [0.775, 6.026, 10.06], [0.522, 5.616, 8.542], [4.098, 9.515, 7.334], [10.082, 9.662, 11.802], [3.93, 0.7, 11.506], [2.936, 9.624, 8.485], [5.341, 8.984, 8.223], [10.031, 4.957, 6.163], [0.232, 0.724, 17.41], [1.696, 6.51, 6.312], [0.788, 3.017, 10.985], [3.974, 8.646, 10.639], [2.261, 5.776, 14.399], [3.284, 7.019, 8.347], [5.412, 4.876, 8.219], [3.532, 2.023, 12.371], [0.565, 2.013, 9.677], [6.628, 4.696, 11.056], [1.871, 3.975, 6.902], [4.702, 3.186, 12.281], [6.883, 3.196, 5.938], [2.374, 7.033, 15.462], [10.053, 5.082, 17.266], [3.531, 8.483, 6.211], [0.816, 0.469, 15.042], [0.426, 2.668, 5.178], [4.511, 9.681, 11.785], [5.512, 3.273, 8.333], [0.095, 1.511, 8.165], [9.863, 6.457, 10.698], [7.796, 6.741, 12.21], [1.603, 8.447, 15.117], [4.266, 6.755, 18.806], [6.562, 4.777, 5.808], [1.958, 2.67, 16.118], [6.124, 9.869, 11.872], [8.683, 10.053, 9.246], [9.449, 0.382, 8.067], [4.343, 6.039, 6.133], [8.344, 2.953, 5.33], [7.351, 0.497, 11.859], [5.465, 2.731, 9.832], [5.23, 6.398, 12.343], [0.892, 5.282, 7.003], [4.426, 1.811, 6.091], [4.299, 2.592, 7.514], [5.72, 2.302, 5.243], [7.326, 1.827, 23.392], [0.168, 3.401, 19.614], [2.073, 0.683, 23.812], [0.063, 7.561, 19.8], [3.825, 1.833, 23.392], [6.789, 7.536, 18.48], [3.799, 2.6, 16.321], [2.07, 5.937, 23.82], [0.322, 3.086, 21.813], [9.073, 8.376, 23.761], [5.884, 4.454, 20.2], [3.324, 1.488, 13.918], [3.566, 2.589, 19.604], [5.577, 0.683, 23.815], [1.615, 1.85, 19.645], [6.202, 9.341, 16.521], [2.104, 4.247, 20.14], [7.246, 5.459, 19.097], [10.357, 3.468, 17.517], [0.32, 5.612, 22.005], [3.82, 7.087, 23.389], [0.368, 0.26, 19.322], [9.073, 9.744, 22.283], [5.414, 7.474, 16.976], [7.456, 8.86, 19.717], [5.412, 1.699, 19.734], [0.152, 9.498, 16.289], [8.853, 4.241, 20.132], [9.07, 5.935, 23.822], [0.322, 1.83, 23.392], [5.574, 9.748, 22.287], [5.478, 9.379, 20.148], [5.572, 5.939, 23.819], [2.009, 9.697, 20.149], [8.977, 0.26, 12.31], [6.29, 6.306, 15.252], [7.325, 0.362, 21.994], [5.572, 3.125, 23.767], [9.074, 3.121, 23.775], [2.072, 9.75, 22.283], [2.069, 8.378, 23.755], [0.322, 8.338, 21.802], [7.323, 7.084, 23.392], [0.322, 0.365, 21.997], [9.072, 4.494, 22.3], [7.332, 3.084, 21.813], [5.569, 8.379, 23.761], [0.326, 5.622, 18.659], [3.823, 8.339, 21.803], [7.34, 0.242, 18.798], [2.652, 5.626, 18.626], [4.1, 9.079, 17.87], [8.927, 1.682, 15.569], [7.383, 2.307, 19.728], [8.678, 6.975, 19.866], [7.327, 8.334, 21.805], [3.822, 5.611, 22.006], [0.098, 5.717, 15.93], [3.826, 0.365, 21.999], [5.573, 4.499, 22.297], [2.074, 3.124, 23.767], [9.363, 9.509, 20.197], [7.245, 3.337, 18.096], [5.915, 5.483, 17.513], [0.321, 7.086, 23.389], [2.233, 6.615, 16.996], [3.601, 8.429, 19.705], [9.071, 0.678, 23.813], [8.847, 9.359, 15.764], [7.325, 5.611, 22.006], [2.07, 4.497, 22.296], [3.824, 3.087, 21.81], [9.856, 8.286, 12.617], [3.635, 3.869, 18.035], [7.182, 0.783, 13.686], [0.292, 8.76, 18.22], [5.794, 1.502, 16.408], [9.456, 1.733, 19.743], [0.027, 3.312, 14.569], [4.76, 5.802, 14.167], [0.553, 4.994, 14.408], [8.838, 2.557, 13.578], [5.367, 0.219, 18.002], [3.994, 7.324, 15.347], [10.1, 5.734, 13.202], [7.63, 3.898, 14.357], [6.862, 4.296, 16.181], [1.068, 10.17, 12.19], [2.043, 7.043, 19.981], [3.837, 9.202, 13.183], [2.198, 10.222, 13.766], [0.254, 2.114, 16.022], [7.421, 0.29, 15.535], [9.982, 2.94, 11.926], [3.636, 1.315, 17.951]]}, "structure_after_r2SCAN": {"cell_angstrom": [10.5, 10.5, 29.0], "elements": "O O O O O Si Si O Si Si Si Si O O O O O O Si O O O Si O Si Si O Si Si O O O O O O Si O O O O Si O O O O Si Si Si O O O Si Si Si O O O O O O O Si O O O Si O O Si Si O O Hf Hf O Hf Hf O Hf O O O O O Hf O O O O Hf O O Hf Hf Hf Hf Hf O Hf O O Hf Hf O O O O O O O O Hf O O Hf O Hf O O O O O Hf O O Hf O O O O O Hf O O O O Hf O Hf O O O Hf O O O O O O O O Zr Al Zr Zr O O O Zr O O O Zr Al Zr O O", "tags": "11100010101011010011110001001100010111001110101101010011110111000111000021212112221112111112212111112221211122222222222121111112212221112112122211111111111111111111111", "positions_angstrom": [[7.653, 0.392, 10.142], [1.675, 7.412, 10.182], [4.725, 4.029, 15.13], [3.056, 2.138, 5.3], [9.836, 2.84, 7.593], [6.588, 8.017, 8.549], [9.331, 6.803, 12.157], [6.633, 6.939, 7.345], [2.914, 8.213, 9.433], [5.746, 5.693, 6.857], [6.001, 3.258, 11.248], [9.728, 3.36, 6.038], [9.822, 9.444, 10.199], [8.316, 5.387, 17.099], [7.892, 8.933, 8.395], [2.101, 2.588, 11.833], [4.562, 0.267, 6.467], [6.863, 2.815, 7.533], [6.472, 6.319, 11.302], [1.191, 4.634, 10.723], [7.116, 2.195, 11.751], [6.419, 7.206, 9.948], [1.737, 2.535, 6.134], [1.404, 1.349, 7.21], [3.181, 6.99, 6.713], [0.727, 6.054, 10.051], [0.522, 5.616, 8.542], [4.098, 9.515, 7.334], [10.042, 9.676, 11.778], [3.885, 0.725, 11.546], [2.936, 9.624, 8.485], [5.341, 8.984, 8.223], [10.031, 4.957, 6.163], [0.076, 0.705, 17.209], [1.696, 6.51, 6.312], [0.778, 3.044, 10.953], [3.912, 8.654, 10.636], [2.144, 5.749, 14.221], [3.284, 7.019, 8.347], [5.412, 4.876, 8.219], [3.518, 2.077, 12.373], [0.608, 2.025, 9.659], [6.658, 4.707, 11.062], [1.871, 3.975, 6.902], [4.689, 3.236, 12.266], [6.883, 3.196, 5.938], [2.241, 7.015, 15.284], [9.896, 5.075, 17.061], [3.531, 8.483, 6.211], [0.743, 0.462, 14.877], [0.426, 2.668, 5.178], [4.476, 9.688, 11.75], [5.512, 3.273, 8.333], [0.095, 1.511, 8.165], [9.792, 6.505, 10.632], [7.716, 6.828, 12.182], [1.496, 8.436, 14.93], [4.128, 6.73, 18.623], [6.562, 4.777, 5.808], [1.802, 2.694, 15.989], [6.084, 9.838, 11.716], [8.67, 10.061, 9.224], [9.449, 0.382, 8.067], [4.343, 6.039, 6.133], [8.344, 2.953, 5.33], [7.292, 0.481, 11.796], [5.439, 2.748, 9.835], [5.122, 6.393, 12.203], [0.892, 5.282, 7.003], [4.426, 1.811, 6.091], [4.299, 2.592, 7.514], [5.72, 2.302, 5.243], [7.155, 1.807, 23.155], [0.005, 3.388, 19.389], [1.902, 0.664, 23.574], [-0.08, 7.54, 19.569], [3.654, 1.814, 23.154], [6.62, 7.511, 18.292], [3.65, 2.525, 16.048], [1.899, 5.917, 23.582], [0.152, 3.067, 21.576], [8.902, 8.357, 23.523], [5.737, 4.427, 19.974], [3.322, 1.562, 13.94], [3.398, 2.561, 19.349], [5.407, 0.663, 23.577], [1.436, 1.839, 19.411], [6.079, 9.302, 16.357], [1.946, 4.227, 19.919], [7.098, 5.457, 18.884], [10.174, 3.456, 17.31], [0.15, 5.592, 21.767], [3.65, 7.067, 23.152], [0.196, 0.25, 19.108], [8.903, 9.725, 22.045], [5.281, 7.443, 16.751], [7.297, 8.852, 19.481], [5.246, 1.678, 19.494], [0.02, 9.479, 16.08], [8.684, 4.228, 19.906], [8.9, 5.915, 23.585], [0.152, 1.81, 23.155], [5.404, 9.728, 22.049], [5.312, 9.372, 19.905], [5.402, 5.919, 23.581], [1.834, 9.673, 19.922], [8.928, 0.27, 12.289], [6.13, 6.276, 15.05], [7.155, 0.342, 21.757], [5.402, 3.106, 23.529], [8.903, 3.102, 23.537], [1.901, 9.731, 22.046], [1.899, 8.358, 23.518], [0.151, 8.318, 21.565], [7.153, 7.064, 23.154], [0.151, 0.345, 21.759], [8.902, 4.474, 22.062], [7.162, 3.065, 21.576], [5.398, 8.36, 23.524], [0.167, 5.594, 18.456], [3.653, 8.319, 21.566], [7.188, 0.232, 18.557], [2.538, 5.587, 18.414], [3.923, 9.05, 17.632], [8.83, 1.626, 15.391], [7.214, 2.295, 19.482], [8.529, 6.974, 19.647], [7.157, 8.314, 21.567], [3.651, 5.592, 21.769], [-0.008, 5.717, 15.752], [3.656, 0.345, 21.761], [5.402, 4.48, 22.059], [1.904, 3.105, 23.529], [9.2, 9.498, 19.967], [7.093, 3.316, 17.854], [5.762, 5.471, 17.323], [0.15, 7.066, 23.151], [2.104, 6.606, 16.816], [3.429, 8.402, 19.467], [8.901, 0.659, 23.575], [8.717, 9.311, 15.586], [7.154, 5.591, 21.768], [1.899, 4.478, 22.058], [3.654, 3.067, 21.572], [9.828, 8.298, 12.592], [3.507, 3.843, 17.825], [7.017, 0.71, 13.56], [0.141, 8.735, 17.992], [5.638, 1.444, 16.213], [9.288, 1.725, 19.513], [-0.084, 3.294, 14.434], [4.586, 5.747, 13.978], [0.448, 4.959, 14.254], [8.764, 2.529, 13.44], [5.187, 0.185, 17.802], [3.855, 7.288, 15.164], [9.98, 5.715, 13.09], [7.515, 3.853, 14.189], [6.706, 4.29, 15.97], [1.044, 10.182, 12.105], [1.889, 7.018, 19.757], [3.842, 9.232, 13.174], [2.17, 10.234, 13.673], [0.124, 2.099, 15.87], [7.299, 0.256, 15.407], [9.937, 2.936, 11.829], [3.459, 1.274, 17.716]]}, "run_times": ["melt and quench of 2 cells with the learned potential PET-MAD, 64 runs (167 atoms): 2,811 to 7,148 s each on 4 vCPUs (AMD EPYC, Intel Xeon).", "r²SCAN relaxation, 128 runs (167 atoms): 130 to 963 s each on 16 vCPUs (AMD EPYC, Intel Xeon).", "HSE06 single point, 4 runs (167 atoms): 444 to 1,041 s each on 16 vCPUs (AMD EPYC, Intel Xeon)."]}